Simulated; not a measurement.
{"formula": "MgNiO3", "space_group": "R-3", "property": "surface energy and band edges", "of": {"face": "(0 0 0 1)", "termination": "Mg, with 3 O at 0.84 Å beneath it as cut"}, "method": {"name": "r²SCAN+U (U = 2.4 eV on Ni) on a slab, with HSE06 for the band edges that are marked so", "program": "dft", "known_error": "In our tests on ten faces, ionisation energies were on average 0.4 eV off in HSE06 and 0.8 in r²SCAN, and up to 1.1 and 1.7 too low (MgO), and seven faces' affinities 0.3 and 0.4 eV off on average, and up to 0.9 and 1.2; the surface energy is untested. No slab in those tests had a U."}, "notes": ["The band edges are the crystal's own, and leave out the face's states in the gap.", "The cut breaks 29.1 Mg–O (2.16 Å) bonds per nm², for the two new faces together.", "With a U, the d or f electrons at a face may have several states, and no other was sought.", "The slab is bare and stoichiometric. A learned potential (PET-OMat) chose its cut and starting positions, from which r²SCAN+U relaxed it, with its middle held. A reconstruction may have been missed.", "The remaining notes are on the crystal's structure and ground state.", "In a compound of low-spin Fe, Co or Ni without moments, the gap in r²SCAN+U can be too wide as well as too narrow."], "caution": "Some of these results are doubtful; see the notes after them.", "values": {"surface_energy_J_per_m2": 1.0, "ionisation_energy_eV": 8.39, "electron_affinity_eV": 6.49, "ionisation_energy_hse06_eV": 9.33, "electron_affinity_hse06_eV": 6.21, "gap_at_face_eV": 1.39, "filled_surface_states_above_valence_top_eV": 0.51, "tensile_surface_stress_averaged_over_directions_N_per_m": -1.2, "outer_atoms_move_out_from_slab_middle_A": {"Mg": -1.01}}, "structure": {"cell": {"a": 4.879, "c": 13.52}, "sites": [["Mg", "6c", 0, 0, 0.1393], ["Ni", "6c", 0, 0, 0.3396], ["O", "18f", 0.0182, 0.3778, 0.923]], "relaxed_in": "r²SCAN+U (U = 2.4 eV on Ni)", "starting_structure": "a guess, made by putting other elements into another crystal's structure, and relaxing or resizing it with learned potentials", "slab": {"atoms": 50, "thickness_A": 22.5, "surface_cell": {"a": 4.88, "b": 4.88, "gamma": 120.0}}}, "ground_state": {"method": "r²SCAN+U", "program": "dft", "energy_above_hull_meV_per_atom": 78, "magnetic_order": "none"}, "notes_on_the_results": {"notes": ["Relaxing moves Mg atoms by up to 1.0 Å, so the values are of a face that has rearranged, and may no longer end as it was cut.", "The band edges in HSE06 rest on its gap for the crystal, of 3.12 eV. If this gap lies between the filled and the empty d levels of Ni, HSE06 may overstate it, since in pyrite it sets such levels over 1 eV farther apart than GW does (Zhang and Jiang, 2021, Front. Chem. 9, 747972)."]}, "run_times": {"this_property": ["The learned potential PET-OMat, first guess at the structure, which DFT may not use (10 atoms): 8 s on 4 vCPUs (Intel Xeon).", "The learned potential PET-OMat, screening and relaxations of candidate slabs, 3 runs (at most 128 atoms): from 51 s (1 face) to 5.1 min (14 faces) on 16 vCPUs, summing to 7.0 min.", "r²SCAN+U relaxation in a fixed cell, 6 runs (cell with vacuum): from 9 s (30 atoms, 16 k-points, 6 steps) to 32 s (60 atoms, 20 k-points, 4 steps) on 16 vCPUs (AMD EPYC), summing to 2.0 min.", "r²SCAN+U single point, 7 runs: from 8 s (30 atoms, 9 k-points, cell with vacuum) to 15 s (10 atoms, 312 k-points) on 4 vCPUs (AMD EPYC), summing to 79 s.", "r²SCAN+U single point, 9 runs: from 10 s (30 atoms, 20 k-points, cell with vacuum) to 3.8 min (60 atoms, 96 k-points, cell with vacuum) on 16 vCPUs (AMD EPYC), summing to 7.0 min.", "r²SCAN+U single point with band energies, 3 runs (cell with vacuum): from 25 s (50 atoms, 25 k-points, bands at 14 k-points) to 61 s (60 atoms, 24 k-points, bands at 29 k-points) on 16 vCPUs (AMD EPYC), summing to 2.4 min.", "r²SCAN+U single point with band energies, 2 runs (10 atoms, bands at 1 k-point): 6 s (100 k-points) and 6 s (98 k-points) on 4 vCPUs (AMD EPYC).", "HSE06 single point with band energies (10 atoms, 100 k-points, bands at 3 k-points): 41 s on 16 vCPUs (AMD EPYC).", "HSE06 single point, 3 runs (cell with vacuum): from 89 s (30 atoms, 9 k-points) to 18 min (40 atoms, 12 k-points) on 16 vCPUs (AMD EPYC), summing to 23 min.", "Together these used 11 vCPU-hours.", "These runs were for 4 cuts of its faces together."]}}